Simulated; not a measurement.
{"subject": "Diffusion of one Sn adatom at a B step (with a triangular microfacet) of Ag(111)", "series": ["Adatoms at a B step (with a triangular microfacet) of Ag(111), in which the adatom changes", "Sn adatoms at a B step (with a triangular microfacet) of metals' close-packed faces, in which the substrate's metal changes"], "substrate": "The cell has Ag₉₆ and one adatom, in 11.53 × 13.52 Å at 90°, and is 25.5 Å high. It was cut from the fcc crystal (a = 4.077 Å in r²SCAN+rVV10), with close-packed rows along x, and its lowest 48 atoms are held. The slab is the vicinal (3 3 2) face, whose straight steps have no kinks and lie only five or six rows apart. The clean slab was relaxed in each semilocal method, also from one random shake, which found nothing lower by over 0.02 eV. No other reconstruction was tried, whatever the real face does.", "method": {"r²SCAN+rVV10": "Plane-wave PAW in the DFT code, with a cutoff of 450 eV (the middle of a smooth one), 3 × 3 k-points centred on Γ, Gaussian smearing of 0.15 eV extrapolated to zero, and a dipole correction. Sites and saddles were run without spin, unless a test of each found a lower magnetic state. Each site and saddle is converged to 0.03 eV/Å on DFT's own forces, and each saddle's DFT curvature along its path is negative or nearly zero, unless a doubt says otherwise. Forces had an SCF tolerance of 1e-6 eV an atom, which is looser than the default. Each energy had the default, and the program's search for lower electronic states.", "PBEsol": "Converged in the same way at its own lattice constant (-0.6%), with a cutoff of 420 eV. Its points began at r²SCAN+rVV10's, and it had no search of its own for other sites or paths.", "RPBE": "Converged in the same way at its own lattice constant (+3.3%), with a cutoff of 420 eV. r²SCAN+rVV10's points didn't give its barriers, so it had a search of its own, from those paths.", "search": "The learned potential PET-MAD-S v1.6.0, corrected to this case's 30 r²SCAN+rVV10 points, proposed the structures. From 18 unlike places it found 7 sites and traced 3 paths between sites, and 2 exchanges with one surface atom, of which DFT followed the lowest if it came within about 0.6 eV of the hops. Every energy here is DFT's, but which sites a saddle joins, and the stability of each point in other directions, rest on that corrected potential.", "left_out": "The energies have no zero-point or thermal part, and no spin–orbit coupling. The cell is neutral, and the surface has no defects but those named."}, "known_errors": ["Against 5 measured barriers along steps, r²SCAN+rVV10's median error is 35% (0.27 eV), and against 10 measured Ehrlich–Schwoebel barriers it is 0.15 eV (120% of their mean size), with 0.68 eV the worst. PBEsol's are 39% and 136%, and RPBE's 30% and 98%. Always guessing the median measured value would err by 18% and 0.05 eV (44%), so both miss our marks. It was noticed afterwards that one measured descent probably counts from a trap at the step's brink. Counted so, r²SCAN+rVV10's median error falls to 0.10 eV (85%), which still misses. Real steps have kinks, at which descent can be easier. On flat faces, mostly of metals, r²SCAN+rVV10's barriers have a median error of 26% against 87 measurements, which misses our mark of 20%.", "Against 26 measured adsorption energies of metal atoms, nearly all on metals, r²SCAN+rVV10's median error is 26% (0.53 eV; always guessing the measured median gives 15%), and it binds too strongly in 21. That misses our mark of 10%.", "A harder search from other starts, begun on another potential, was made for 7 random cases of this sort (1 slower one had not ended, and may do worse). It changed none of 27 barriers by over 0.03 eV, and 1 more had a value in only one of the searches. Rearranged structures are only met by chance, and it met one over 0.1 eV below the usual search's lowest in none of those cases.", "In 4 random cases at steps, one more layer with a finer k-mesh and more vacuum changed barriers by a mean of 0.02 eV (4% of their mean size) and at most 0.05 eV, and adsorption energies by a mean of 0.01 eV (1% or less of their mean size) and at most 0.01 eV. It changed one case's Ehrlich–Schwoebel barriers by more, from +0.09 to -0.06 eV by a hop, and from -0.07 to -0.16 by exchange. Wider terraces weren't tried. "], "meanings": "An adsorption energy is from the clean slab and the free atom, and is negative where the atom binds. The terrace's hop runs along the step, between the first and second rows behind the edge's own. A barrier for descending counts from the lowest site at the brink, or from the terrace's if the brink has none. An Ehrlich–Schwoebel barrier is the descent's saddle less that of the terrace's hop. In an exchange the adatom takes the place of an atom of the edge, and pushes it out to the step's foot. Exchange on the terrace and along the foot isn't covered, though on some (100) faces it is the terrace's easier move.", "doubts": ["Some of these results are doubtful; see the notes after them."], "energies_eV": {"barrier for hopping on the terrace": {"r²SCAN+rVV10": 0.029, "PBEsol": 0.045, "RPBE": 0.019}, "barrier for hopping along the step's foot": {"r²SCAN+rVV10": 0.344, "PBEsol": 0.36, "RPBE": 0.267}, "barrier for descending by a hop": {"r²SCAN+rVV10": 0.556, "PBEsol": 0.572, "RPBE": 0.478}, "barrier for descending by exchange": {"r²SCAN+rVV10": 0.0, "PBEsol": 0.007, "RPBE": 0.0}, "adsorption energy at the step's foot": {"r²SCAN+rVV10": -3.878, "PBEsol": -4.078, "RPBE": -2.976}, "adsorption energy in the rearranged structure": {"r²SCAN+rVV10": -3.998}}, "agreement_between_methods": ["The barrier for hopping along the step's foot spans 0.093 eV among these 3 methods, or 29% of their mean size.", "The adsorption energy at the step's foot spans 1.102 eV among these 3 methods, or 30% of their mean size.", "Of descent by a hop and descent by exchange, descent by exchange is lower in r²SCAN+rVV10, PBEsol and RPBE.", "They agree on the sign of each energy that more than one of them gives."], "rates_per_second": {"about": "At 25, 100, 250 and 400 °C, for crossing one copy of that saddle from the site that its barrier counts from, by transition-state theory with no tunnelling or recrossing. Every method takes r²SCAN+rVV10's prefactors, which treat the adatom alone, on a held slab, as a quantum harmonic oscillator. The prefactors haven't been checked against measurements, and an error of 0.1 eV in a barrier changes a rate 49-fold at 25 °C and 5.6-fold at 400 °C.", "hopping on the terrace": {"prefactor": "1.3e12, 1.3e12, 1.3e12, 1.3e12 (from vibrations of 1.7, 1.8 and 3.8 THz at the site, and 2.4 and 3.8 THz across the saddle)", "note": "The barrier is under 3 kT from 25 °C in r²SCAN+rVV10, PBEsol and RPBE. The motion is then no longer by separate hops, and the rate is only a scale.", "r²SCAN+rVV10": "4.2e11, 5.2e11, 6.8e11, 7.8e11", "PBEsol": "2.2e11, 3.2e11, 4.7e11, 5.9e11", "RPBE": "6.2e11, 7.1e11, 8.5e11, 9.3e11", "fastest_over_slowest": "2.8, 2.2, 1.8, 1.6"}, "hopping along the step's foot": {"prefactor": "1.6e12, 1.6e12, 1.6e12, 1.6e12 (from vibrations of 1.9, 2.9 and 3.1 THz at the site, and 3.0 and 3.7 THz across the saddle)", "r²SCAN+rVV10": "2.5e6, 3.6e7, 7.8e8, 4.3e9", "PBEsol": "1.3e6, 2.2e7, 5.4e8, 3.2e9", "RPBE": "4.9e7, 4.0e8, 4.3e9, 1.6e10", "fastest_over_slowest": "37, 18, 7.9, 5"}, "descending by a hop": {"prefactor": "1.2e12, 1.2e12, 1.2e12, 1.2e12 (from vibrations of 1.2, 2.7 and 3.7 THz at the site, and 2.6 and 3.8 THz across the saddle)", "r²SCAN+rVV10": "4.7e2, 3.6e4, 5.1e6, 8.0e7", "PBEsol": "2.5e2, 2.2e4, 3.6e6, 6.1e7", "RPBE": "9.7e3, 4.1e5, 2.9e7, 3.1e8", "fastest_over_slowest": "39, 19, 8, 5.1"}, "descending by exchange": {"prefactor": "1.3e12, 1.3e12, 1.3e12, 1.3e12 (assumed to be that for hopping on the terrace, so these rates may be tenfold off or more)", "note": "The barrier is under 3 kT from 25 °C in r²SCAN+rVV10, PBEsol and RPBE. The motion is then no longer by separate hops, and the rate is only a scale.", "r²SCAN+rVV10": "1.3e12, 1.3e12, 1.3e12, 1.3e12", "PBEsol": "9.8e11, 1.0e12, 1.1e12, 1.1e12", "RPBE": "1.3e12, 1.3e12, 1.3e12, 1.3e12", "fastest_over_slowest": "1.3, 1.2, 1.2, 1.1"}}, "sites_and_saddles_in_r²SCAN+rVV10": {"terrace site": {"nearest_neighbours_A": "1 Ag at 2.72, 2 Ag at 2.73", "distance_beyond_the_edge's_row_A": -3.28, "height_over_the_edge's_row_A": 2.18, "most_displaced_atom_of_the_slab": "Ag, by 0.08 Å", "adatom's_Bader_charge_e": 0.33, "adatom's_Hirshfeld_moment_muB": 0.0, "change_in_the_work_function_eV": 0.04, "atoms_around_the_adatom_A": "Sn 0.00 0.00 0.00; Ag 0.00 -1.32 -2.38; Ag 1.51 1.22 -1.92; Ag -1.52 1.22 -1.92; Ag 2.86 -1.25 -2.30; Ag -2.87 -1.25 -2.30; Ag 0.00 3.57 -1.55"}, "saddle on the terrace": {"energy_over_the_terrace_site_eV": 0.029, "nearest_neighbours_A": "1 Ag at 2.67, 1 Ag at 2.68, 1 Ag at 3.00, 1 Ag at 3.18", "distance_beyond_the_edge's_row_A": -3.75, "height_over_the_edge's_row_A": 2.16, "most_displaced_atom_of_the_slab": "Ag, by 0.18 Å", "adatom's_Bader_charge_e": 0.32, "adatom's_Hirshfeld_moment_muB": 0.0, "change_in_the_work_function_eV": 0.04, "adatom's_rough_share_of_the_motion_along_the_path": 0.91, "atoms_around_the_adatom_A": "Sn 0.00 0.00 0.00; Ag -0.92 -0.89 -2.34; Ag 0.70 1.80 -1.86; Ag 1.99 -0.77 -2.12; Ag -2.19 1.58 -1.69; Ag 0.59 -3.24 -2.64"}, "site at the brink": {"energy_over_the_terrace_site_eV": 0.009, "nearest_neighbours_A": "2 Ag at 2.67, 1 Ag at 2.93, 1 Ag at 3.05", "distance_beyond_the_edge's_row_A": -1.1, "height_over_the_edge's_row_A": 1.99, "most_displaced_atom_of_the_slab": "Ag, by 0.44 Å", "adatom's_Bader_charge_e": 0.3, "adatom's_Hirshfeld_moment_muB": 0.0, "change_in_the_work_function_eV": 0.07, "atoms_around_the_adatom_A": "Sn 0.00 0.00 0.00; Ag 0.70 1.86 -1.78; Ag -0.95 -1.15 -2.21; Ag 1.94 -0.94 -1.99; Ag -2.16 1.36 -1.68; Ag 3.48 1.46 -1.76"}, "saddle of the descent by a hop": {"energy_over_the_terrace_site_eV": 0.565, "nearest_neighbours_A": "1 Ag at 2.62, 1 Ag at 2.63", "distance_beyond_the_edge's_row_A": 0.97, "height_over_the_edge's_row_A": 1.83, "most_displaced_atom_of_the_slab": "Ag, by 0.14 Å", "adatom's_Bader_charge_e": 0.36, "adatom's_Hirshfeld_moment_muB": 0.0, "change_in_the_work_function_eV": 0.03, "adatom's_rough_share_of_the_motion_along_the_path": 0.97, "atoms_around_the_adatom_A": "Sn 0.00 0.00 0.00; Ag 1.58 -0.64 -2.00; Ag -1.58 -0.64 -2.00; Ag 0.00 -3.02 -2.26; Ag 0.00 0.73 -3.96; Ag 4.36 -0.63 -1.96; Ag -4.36 -0.63 -1.96; Ag 2.90 -3.08 -2.31; Ag -2.90 -3.08 -2.31"}, "saddle of the descent by exchange": {"energy_over_the_terrace_site_eV": 0.009, "nearest_neighbours_A": "2 Ag at 2.66, 1 Ag at 2.93, 1 Ag at 3.05", "distance_beyond_the_edge's_row_A": -1.09, "height_over_the_edge's_row_A": 1.98, "most_displaced_atom_of_the_slab": "Ag, by 0.46 Å", "adatom's_Bader_charge_e": 0.3, "adatom's_Hirshfeld_moment_muB": 0.0, "change_in_the_work_function_eV": 0.07, "adatom's_rough_share_of_the_motion_along_the_path": 0.29, "atoms_around_the_adatom_A": "Sn 0.00 0.00 0.00; Ag -0.70 1.87 -1.76; Ag 0.95 -1.16 -2.20; Ag -1.94 -0.95 -1.99; Ag 2.16 1.35 -1.68; Ag -3.48 1.44 -1.75"}, "site at the step's foot": {"nearest_neighbours_A": "5 Ag at 2.83", "distance_beyond_the_edge's_row_A": 2.45, "height_over_the_edge's_row_A": -0.0, "most_displaced_atom_of_the_slab": "Ag, by 0.19 Å", "adatom's_Bader_charge_e": 0.27, "adatom's_Hirshfeld_moment_muB": 0.0, "change_in_the_work_function_eV": 0.05, "atoms_around_the_adatom_A": "Sn 0.00 0.00 0.00; Ag 1.46 -2.39 -0.39; Ag -1.46 -2.39 -0.39; Ag 0.00 -1.12 -2.60; Ag 1.46 1.38 -1.99; Ag -1.46 1.38 -1.99; Ag -2.89 -1.04 -2.44; Ag 2.88 -1.04 -2.44; Ag 0.00 3.81 -1.60"}, "saddle along the step's foot": {"energy_over_the_terrace_site_eV": -0.359, "nearest_neighbours_A": "1 Ag at 2.65, 1 Ag at 2.66, 2 Ag at 3.03", "distance_beyond_the_edge's_row_A": 2.43, "height_over_the_edge's_row_A": 0.04, "most_displaced_atom_of_the_slab": "Ag, by 0.26 Å", "adatom's_Bader_charge_e": 0.31, "adatom's_Hirshfeld_moment_muB": 0.0, "change_in_the_work_function_eV": 0.04, "adatom's_rough_share_of_the_motion_along_the_path": 0.93, "atoms_around_the_adatom_A": "Sn 0.00 0.00 0.00; Ag 0.00 -2.62 -0.35; Ag 0.00 1.53 -2.18; Ag -1.43 -1.03 -2.46; Ag 1.43 -1.03 -2.46; Ag 2.84 -2.38 -0.43; Ag -2.85 -2.38 -0.43; Ag -2.87 1.40 -2.04; Ag 2.87 1.40 -2.04"}, "rearranged structure": {"energy_over_the_terrace_site_eV": -0.823, "nearest_neighbours_A": "1 Ag at 2.84, 1 Ag at 2.88, 1 Ag at 2.89, 1 Ag at 2.90, 1 Ag at 2.93, 2 Ag at 2.96, 1 Ag at 3.07", "distance_beyond_the_edge's_row_A": 0.04, "height_over_the_edge's_row_A": 0.21, "most_displaced_atom_of_the_slab": "Ag, by 2.85 Å, with its neighbours 1 Ag at 2.73, 2 Ag at 2.79, 1 Sn at 2.84, 1 Ag at 2.85 Å", "adatom's_Bader_charge_e": 0.22, "adatom's_Hirshfeld_moment_muB": 0.0, "change_in_the_work_function_eV": 0.02, "atoms_around_the_adatom_A": "Sn 0.00 0.00 0.00; Ag 1.46 2.44 0.13; Ag -2.87 -0.01 -0.19; Ag -1.42 -2.46 -0.54; Ag 1.47 -2.43 -0.56; Ag 2.93 0.02 -0.18; Ag -1.41 1.36 -2.22; Ag 0.02 -1.14 -2.74; Ag 1.47 1.31 -2.36; Ag -2.86 -1.15 -2.75; Ag 2.91 -1.16 -2.74"}}, "clean_surface": {"work_function_eV": {"r²SCAN+rVV10": 4.37, "PBEsol": 4.46, "RPBE": 4.12}}, "free_atom": {"moment_muB": {"r²SCAN+rVV10": 2.0, "PBEsol": 2.0, "RPBE": 2.0}, "has_fractional_occupations_in": ["PBEsol"]}, "notes_on_the_results": {"doubts": ["The search met a structure in which the atom has gone beneath the surface, or displaced or reacted with its atoms, and which is 0.12 eV lower in r²SCAN+rVV10 and 0.18 eV lower in RPBE. So any barriers are those of a metastable adatom. In r²SCAN+rVV10 that structure is the exchange's end."]}, "run_times": ["r²SCAN+rVV10 relaxation of a bulk metal in the DFT code (1 atoms): 8 s on 8 vCPUs (AMD EPYC).", "r²SCAN+rVV10 relaxation of a clean slab (96 atoms): 615 s on 16 vCPUs (AMD EPYC).", "search for sites and paths on the learned potential PET-MAD-S v1.6.0 (97 atoms): 264 s on 8 vCPUs (AMD EPYC).", "r²SCAN+rVV10 single points that steer the search in the DFT code, 5 runs (97 atoms): 13 to 33 s each on one H100.", "search for sites and paths on the learned potential PET-MAD-S v1.6.0, corrected to the DFT points so far, 9 runs (97 atoms): 199 to 1,259 s each on 8 vCPUs (AMD EPYC, Intel Xeon).", "r²SCAN+rVV10 points that settle a minimum, and its search for lower states, in the DFT code, 6 runs (97 atoms): 44 to 61 s each on one H100.", "r²SCAN+rVV10 points that settle a saddle, and its search for lower states, in the DFT code, 4 runs (97 atoms): 48 to 58 s each on one H100.", "r²SCAN+rVV10 single point of a clean slab, with the search for lower states, in the DFT code (96 atoms): 610 s on 16 vCPUs (AMD EPYC).", "r²SCAN+rVV10 states of a free atom in the DFT code (1 atoms): 148 s on 8 vCPUs (AMD EPYC).", "r²SCAN+rVV10 single points for the adatom's vibrations in the DFT code, 6 runs (97 atoms): 25 to 33 s each on one H100.", "PBEsol relaxation of a bulk metal in the DFT code (1 atoms): 8 s on 8 vCPUs (AMD EPYC).", "PBEsol relaxation of a clean slab, 2 runs (96 atoms): 49 to 337 s each on 16 vCPUs (AMD EPYC).", "PBEsol single point of a clean slab, with the search for lower states, in the DFT code (96 atoms): 371 s on 16 vCPUs (AMD EPYC).", "PBEsol states of a free atom in the DFT code (1 atoms): 70 s on 8 vCPUs (AMD EPYC).", "PBEsol points that settle a minimum, and its search for lower states, in the DFT code, 3 runs (97 atoms): 29 to 48 s each on one H100.", "PBEsol points that settle a saddle, and its search for lower states, in the DFT code, 4 runs (97 atoms): 33 to 48 s each on one H100.", "RPBE relaxation of a bulk metal in the DFT code (1 atoms): 8 s on 8 vCPUs (AMD EPYC).", "RPBE relaxation of a clean slab, 2 runs (96 atoms): 40 to 499 s each on 16 vCPUs (AMD EPYC).", "RPBE single point of a clean slab, with the search for lower states, in the DFT code (96 atoms): 484 s on 16 vCPUs (AMD EPYC).", "RPBE states of a free atom in the DFT code (1 atoms): 39 s on 8 vCPUs (AMD EPYC).", "RPBE points that settle a minimum, and its search for lower states, in the DFT code, 5 runs (97 atoms): 28 to 53 s each on one H100.", "RPBE points that settle a saddle, and its search for lower states, in the DFT code, 5 runs (97 atoms): 42 to 100 s each on one H100.", "RPBE single points that steer the search in the DFT code, 2 runs (97 atoms): 18 to 23 s each on one H100."]}